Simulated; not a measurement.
{"formula": "SrZnOSe", "space_group": "P6_3mc", "property": "Seebeck coefficient against doping and temperature", "of": {"carriers": "electrons"}, "method": {"name": "Boltzmann equation at a constant relaxation time, on HSE06's bands with spin–orbit coupling", "program": "The DFT code and BoltzTraP2 26.3.1", "known_error": "In our only tests with gaps over 1 eV in r²SCAN, on three oxides and TiCoSb, whose gaps reach 2.2 eV, it fell short of all 14 measured coefficients, typically by a third. Our tests had bands that were fitted to HSE06's levels at fewer k-points. Our checks add no k-points between the lines that a note describes, so a value can occasionally be off by several times what they show, above all where many bands cross near an edge, as in a supercell."}, "notes": ["Each mass is that of one parabolic band with as many electrons and the same conductivity or Seebeck coefficient.", "The values without an axis are for grains of all orientations side by side.", "While one sign of carrier conducts, the coefficient depends on how the relaxation time changes with energy, and not on its length. The second set of values has scattering in proportion to the density of states, which in doped crystals missed measurements by more, nearly always falling short, and sometimes had the wrong sign.", "Doping only moves the Fermi level in the static crystal's bands, which is crude at 10²¹ per cm³. Phonon drag and polarons are left out, and whether the crystal can be so doped or so heated isn't calculated.", "The remaining notes are on the crystal's structure and ground state.", "The gap in r²SCAN is typically 20 to 30% too narrow, by our tests."], "caution": "Some of these results are doubtful; see the notes after them.", "structure": {"cell": {"a": 4.019, "c": 11.812}, "sites": [["Sr", "2b", "1/3", "2/3", 0], ["Zn", "2a", 0, 0, 0.2188], ["O", "2a", 0, 0, 0.059], ["Se", "2b", "1/3", "2/3", 0.298]], "relaxed_in": "r²SCAN", "starting_structure": "a calculated one, made by putting other elements into a structure from the Materials Project or the Crystallography Open Database and relaxing it with the learned potential PET-OMat"}, "values": {"net_doping_per_cm3": [1e+18, 1e+19, 1e+20, 1e+21], "seebeck_coefficient_microvolt_per_K": {"300 K": [-304, -129, -35, null], "600 K": [-395, -206, -70, null], "900 K": [-451, -258, -104, null]}, "seebeck_coefficient_with_scattering_by_density_of_states_microvolt_per_K": {"300 K": [-258, -92, -14, null], "600 K": [-343, -157, -31, null], "900 K": [-394, -202, -49, null]}, "seebeck_coefficient_by_axis_microvolt_per_K": {"a": {"300 K": [-304, -129, -36, null], "600 K": [-396, -207, -72, null], "900 K": [-454, -261, -108, null]}, "c": {"300 K": [-302, -126, -30, null], "600 K": [-390, -200, -58, null], "900 K": [-441, -247, -83, null]}}, "conductivity_over_relaxation_time_1e18_per_ohm_m_s": {"300 K": [0.13, 1.2, 11, null], "600 K": [0.12, 1.2, 10, null], "900 K": [0.12, 1.1, 10, null]}, "conductivity_over_relaxation_time_by_axis_1e18_per_ohm_m_s": {"a": {"300 K": [0.15, 1.5, 13, null], "600 K": [0.15, 1.5, 13, null], "900 K": [0.14, 1.4, 13, null]}, "c": {"300 K": [0.072, 0.7, 5.3, null], "600 K": [0.067, 0.65, 5.1, null], "900 K": [0.062, 0.6, 4.7, null]}}, "fermi_level_above_the_conduction_band_bottom_eV": {"300 K": [-0.02, 0.06, 0.31, null], "600 K": [-0.1, 0.03, 0.3, null], "900 K": [-0.21, -0.02, 0.28, null]}, "conductivity_mass_in_electron_masses": {"300 K": [0.22, 0.23, 0.27, null], "600 K": [0.23, 0.24, 0.27, null], "900 K": [0.24, 0.25, 0.28, null]}, "seebeck_mass_in_electron_masses": {"300 K": [0.23, 0.23, 0.25, null], "600 K": [0.23, 0.23, 0.26, null], "900 K": [0.24, 0.24, 0.27, null]}, "highest_power_factor_over_relaxation_time_1e10_W_per_m_K2_s": {"300 K": 2.1, "600 K": 5.7, "900 K": 11}, "doping_at_that_power_factor_per_cm3": {"300 K": 9e+18, "600 K": 3e+19, "900 K": 3e+20}, "seebeck_coefficient_at_that_power_factor_microvolt_per_K": {"300 K": -134, "600 K": -133, "900 K": -71}, "with_a_coefficient_of_at_least_100_microvolt_per_K": {"highest_power_factor_over_relaxation_time_1e10_W_per_m_K2_s": {"900 K": 11}, "doping_at_that_power_factor_per_cm3": {"900 K": 9e+19}, "seebeck_coefficient_at_that_power_factor_microvolt_per_K": {"900 K": -111}}, "gap_of_these_bands_eV": 3.07}, "ground_state": {"method": "r²SCAN", "program": "dft", "energy_above_hull_meV_per_atom": 0, "magnetic_order": "none"}, "notes_on_the_results": {"notes": ["HSE06's levels were calculated at every k-point. A rough fit to them, from r²SCAN's bands, served only to choose the first of those k-points.", "The bands have a gap of 3.07 eV, against a gap of 2.54 eV in r²SCAN with spin–orbit coupling.", "Within 0.3 eV of their bottom, the conduction bands have minima at Γ (one valley).", "The sums count the calculated bands' states within 1.2 eV of the band edges, with BoltzTraP2's limit on the Fermi function's argument (fd._FD_XMAX) set to 60. For the second set, our script finds the mean squared velocity at each energy in bins of 0.005 meV, on up to eight randomly shifted k-meshes.", "BoltzTraP2 interpolated the bands from 84 k-points that symmetry leaves distinct, and misses further points near the edges by about 1 meV. The crystal's lattice planes lie up to 11.8 Å apart, so each k-point near a band edge was put on a line of 16 across the zone, at right angles to those planes. As a check, the sums were repeated with lines of half as many, and with a Fourier series that is smoother from one line to the next, each time with other random shifts. That changes the given tables of Seebeck coefficients and conductivities by 1% or less, with a coefficient's size taken as at least 86 μV/K and at most 500.", "A null Seebeck coefficient at one doping is where the Fermi level would lie over 0.5 eV beyond the gap, which wasn't calculated.", "The highest power factor is sought among the dopings of 10¹⁷ to 10²¹ per cm³ that give the coefficient the carriers' own sign, and leave the Fermi level within 0.5 eV of the gap. At 900 K it is still rising at one of those limits. At 900 K its coefficient is under 100 μV/K in size, so the carriers' own conduction of heat would leave a poor thermoelectric."]}, "run_times": {"this_property": ["r²SCAN+SOC single point with band energies, 2 runs (8 atoms, 72 k-points): 8 s (bands at 27 k-points) and 18 s (bands at 36 k-points) on 16 vCPUs (AMD EPYC).", "r²SCAN+SOC single point with band energies, 2 runs (8 atoms, 72 k-points): 43 s (bands at 8 k-points) and 56 s (bands at 9 k-points) on 4 vCPUs (Intel Xeon).", "Gaussian-process model of a hybrid's correction to the bands, 3 runs: 1 s each on 4 vCPUs (AMD EPYC), summing to 3 s.", "HSE06+SOC single point with band energies, 2 runs (8 atoms, 32 k-points, light settings): 1.7 min (bands at 14 k-points) and 2.9 min (bands at 19 k-points) on 16 vCPUs (AMD EPYC).", "HSE06+SOC single point with band energies, 2 runs (8 atoms, 32 k-points, light settings): 2.7 min (bands at 32 k-points) and 18 min (bands at 72 k-points) on 16 vCPUs (Intel Xeon).", "BoltzTraP2, band interpolation and Boltzmann transport, 3 runs (8 atoms, 16 bands): from 27 s to 37 s (both of those: 84 irreducible k-points) on 4 vCPUs (Intel Xeon), summing to 94 s.", "BoltzTraP2, band interpolation and search for valleys (8 atoms, 16 bands, 52 irreducible k-points): 3 s on 4 vCPUs (Intel Xeon).", "Together these used 7.2 vCPU-hours."]}}